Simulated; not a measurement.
{"formula": "C16H13FO3S", "space_group": "P-1", "property": "spin–orbit splittings at the band edges", "method": {"name": "r²SCAN with spin–orbit coupling", "program": "dft", "known_error": "In our tests on 11 semiconductors with no atom heavier than tellurium, r²SCAN's split-off energies were typically 5% under the measured ones (in Carrier and Wei, arXiv:cond-mat/0403409), while its gaps are usually too narrow, and its spin splittings have had only one test against measurement (Sakano et al., arXiv:1205.3005)."}, "notes": ["The bands, and so the gap, were made self-consistent with spin–orbit coupling, with no atom moved.", "The crystal has an inversion, which with time reversal keeps every level twofold, so no band's spins are split.", "Coordinates of k are in the reciprocal axes of the conventional cell.", "The remaining notes are on the crystal's structure and ground state.", "In a crystal of molecules, the gap in r²SCAN+rVV10 was typically 35 to 45% narrower than by G₀W₀ in our tests."], "caution": "The crystal's structure or ground state is in some doubt; see the notes after the results.", "structure": {"cell": {"a": 7.223, "b": 9.34, "c": 10.127, "alpha": 85.48, "beta": 76.45, "gamma": 82.39}, "sites": [["C", "2i", 0.0209, 0.0484, 0.3159], ["C", "2i", 0.0313, 0.1504, 0.8583], ["C", "2i", 0.1367, 0.9153, 0.1099], ["C", "2i", 0.1465, 0.0182, 0.6516], ["C", "2i", 0.1605, 0.0149, 0.199], ["C", "2i", 0.1692, 0.1175, 0.7403], ["C", "2i", 0.1913, 0.6268, 0.3766], ["C", "2i", 0.2208, 0.5362, 0.8465], ["C", "2i", 0.2266, 0.5511, 0.4925], ["C", "2i", 0.2266, 0.5481, 0.2607], ["C", "2i", 0.2488, 0.498, 0.7043], ["C", "2i", 0.2867, 0.8794, -0.016], ["C", "2i", 0.2967, 0.4041, 0.498], ["C", "2i", 0.3114, 0.3729, 0.6369], ["C", "2i", 0.2939, 0.4017, 0.2664], ["C", "2i", 0.3329, 0.3252, 0.3812], ["H", "2i", 0.0415, 0.1278, 0.382], ["H", "2i", 0.058, 0.2242, 0.9275], ["H", "2i", 0.071, 0.5798, 0.8849], ["H", "2i", 0.1419, 0.7414, 0.3752], ["H", "2i", 0.2052, 0.5996, 0.165], ["H", "2i", 0.2213, 0.8585, 0.9016], ["H", "2i", 0.2582, 0.9913, 0.5622], ["H", "2i", 0.2598, 0.4423, 0.9092], ["H", "2i", 0.29, 0.0677, 0.175], ["H", "2i", 0.3092, 0.6206, 0.8526], ["H", "2i", 0.374, 0.9677, 0.9503], ["H", "2i", 0.383, 0.7839, 0.0038], ["H", "2i", 0.3896, 0.2118, 0.3794], ["O", "2i", 0.1991, 0.6071, 0.6176], ["O", "2i", 0.4243, 0.2227, 0.8353], ["O", "2i", 0.4792, 0.8727, 0.3977], ["S", "2i", 0.3797, 0.2036, 0.7065], ["F", "2i", 0.3253, 0.3308, 0.1499]], "relaxed_in": "r²SCAN+rVV10", "starting_structure": "a measured one from the Crystallography Open Database"}, "values": {"r²SCAN_gap_without_the_coupling_eV": 3.52, "r²SCAN_gap_with_the_coupling_eV": 3.52, "valence_top_at": "near k = (0.5, 0.46, 0)", "conduction_bottom_at": "zone-boundary point k = (0, 0.5, 0.5)", "valence_spin_splitting_meV": 0, "valence_spin_splitting_coefficient_α_eV_Å": 0, "conduction_spin_splitting_meV": 0, "conduction_spin_splitting_coefficient_α_eV_Å": 0}, "ground_state": {"method": "r²SCAN+rVV10", "program": "dft", "energy_above_hull_meV_per_atom": 232, "magnetic_order": "none"}, "notes_on_the_results": {"notes": ["Without the coupling, neither edge is a threefold level that lies clear of the other bands, so no split-off energy is given.", "The remaining notes are on the crystal's structure and ground state.", "The crystal's relaxation moved far from the starting structure.", "Its volume ends 7% smaller and its cell's c ends 10% shorter than in the measured structure from which it began. The calculation leaves out thermal and zero-point expansion."]}, "run_times": {"this_property": ["r²SCAN single point, 2 runs (68 atoms): 6 s (18 k-points) and 15 s (60 k-points) on 16 vCPUs (AMD EPYC).", "r²SCAN single point with band energies, 3 runs (68 atoms, 18 k-points): from 12 s (bands at 15 k-points) to 45 s (bands at 59 k-points) on 16 vCPUs (AMD EPYC), summing to 89 s.", "r²SCAN+SOC single point with band energies (68 atoms, 18 k-points, with a search for the band edges over many further k-points): 27 s on 16 vCPUs (AMD EPYC).", "Together these used 37 vCPU-minutes."]}}